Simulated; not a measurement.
{"fragment": "CH2CH2I", "formula": "C2H4I", "covered_by": "CO*, 10 in the cell, or 9.8 a nm²", "face": "Ru(0001)", "about": "Part of a network of reactions for the thermal atomic layer deposition of Ru on itself. The slab was cut from the crystal at rev-vdW-DF2's lattice (a = 2.711, c = 4.276 Å), and is 6.4 Å thick, with its lowest 50% of atoms held. In rev-vdW-DF2's tests of this slab with Cl, CO and an adatom, a finer k-mesh than the energies' moved an energy of adsorption by up to 0.01 eV (0.5%), a wider cell (where the site was the same) by 0.01 eV (0.6%), and more held layers by 0.07 eV (3.3%), where the percentages are of those energies' mean size.", "method": "Plane-wave PAW DFT in our DFT code. rev-vdW-DF2 made the structures and vibrations, from starts that learned potentials proposed, and r²SCAN+rVV10, optB88-vdW and RPBE are single points on those structures. optB88-vdW is close kin to rev-vdW-DF2, so their agreement shows little. RPBE has no dispersion, so it binds large fragments too weakly, to the slab and to each other. A star marks what is adsorbed. Energies are electronic, with no zero-point energy unless they say so. PET-MAD ran with D3 dispersion. The slab is Ru64, with its lowest 32 atoms held, in a cell of 1.02 nm² by 22.5 Å, with a dipole correction. Its k-mesh is 2×2 shifted for structures and 3×3 shifted for energies, which are extrapolated from a Gaussian smearing of 0.2 eV. Each energy had a search for lower electronic states. rev-vdW-DF2's also tested for a magnet, and the other methods have spin only where it found one. In a bond or a structure the slab's atoms are marked (s) and the layer's (l), and z is from the slab's highest atom under the layer alone. Atoms count as bonded within 1.22 times the sum of their covalent radii plus 0.1 Å, and hollows of different stacking aren't told apart. Wavenumbers are with the slab held still, so by the reduced mass the stretch of a bond to one of its atoms is too low, by up to about half where that atom is much the lighter. The layer is held still too, so the stretch of a heavy atom's bond to one of its light atoms can be several times too low. The layer's copies are spectators, and whatever the equation names is added to them. Every structure has that same count, which stay whole on the slab but are arranged anew, and its energy is taken against the layer alone, as its own search arranged it, which needn't be the lowest way. What is added can squeeze the spectators into the rest of a small cell, which can cost more than on a wide face at this coverage. Only a metal atom that is added, bare or in a complex, may bond to spectators, and not if one of its ligands is their like. Any other bond to one counts as another species, and so as another step. Whether such a layer would form, or last at a process's temperature, isn't tested here.", "the_layer_alone_in_rev-vdW-DF2": {"copies_by_their_bonds": {"C to 3 Ru": 7, "C to 1 Ru": 3}}, "known_errors": ["Against 9 binding energies of H, O and small molecules on Ru, Rh and Ir, derived from measurements, the mean absolute error was 0.33 eV (29% of the mean size) in rev-vdW-DF2, 0.49 (43%) in r²SCAN+rVV10, 0.33 (29%) in optB88-vdW and 0.29 (25%) in RPBE. In rev-vdW-DF2, all of them were too strong. RPBE's error is mostly that of NH₃ and two alkanes, which it binds too weakly or not at all. In rev-vdW-DF2, 7 differences between them of over 0.2 eV (0.61 on average) were 25% off, and 100% had the right sign. So rev-vdW-DF2 missed our pass mark (0.2 eV and 25%, with differences under 50% off and 85% right in sign). Trends between faces are barely tested. No measured case had a halogen, a precursor or a large ligand, or was on Mo or a compound.", "That check is of clean faces. Among spectators only two values were checked, water's binding among O on Ru and CO's barrier to burning among O on Rh (with 0.44 of a layer, against the measured 0.5), and the mean absolute error was 0.18 eV (20% of the mean size) in rev-vdW-DF2, 0.33 (37%) in r²SCAN+rVV10, 0.18 (21%) in optB88-vdW and 0.27 (30%) in RPBE. These are too few for a pass.", "A lower arrangement may exist. A fragment that is no step's reactant has seldom had such a start.", "Of 161 random states and tops on covered faces, a search twice as long from another seed found one lower by over 0.1 eV for 29 (18%), by 1.12 eV at most, and only a higher one for 25. It found one for 1 of the 2 that had none.", "In 14 random cases with no spin in the narrower cells, VASP's r²SCAN+rVV10 gave the saddles' heights over their two ends within 0.008 eV of this program's on average (1.0% of their mean size), and 0.04 eV at worst."], "search": "The learned potential PET-MAD relaxed 72 starts, and then 48 changes to the lowest. Some were set aside, as it broke up (27 starts); it bonded to a spectator (7 starts). Another learned potential relaxed the lowest again. DFT relaxed 5 of the proposed structures.", "reaction": "2 CH4(g) + HI(g) → CH2CH2I* + 2.5 H2(g)", "its_energy_eV": {"covered": {"rev-vdW-DF2": 1.09, "r²SCAN+rVV10": 1.06, "optB88-vdW": 1.14, "RPBE": 3.45, "range": "2.39 eV, 142% of their mean size (0.08 eV without RPBE)", "signs": "agree"}}, "in_rev-vdW-DF2": {"bonded": "C to 2 Ru; H to 1 Ru; I to 1 Ru", "bonds_to_the_slab_Å": {"C1–Ru(s)": [2.18, 2.4], "H2–Ru(s)": [1.85], "I7–Ru(s)": [2.78]}, "own_bonds_Å": {"C1–H2": 1.16, "C1–H3": 1.11, "C1–C4": 1.51, "C4–H5": 1.09, "C4–H6": 1.1, "C4–I7": 2.16}, "bader_charge_e": 0.15, "bader_charges_e": {"C1": -0.25, "H2": -0.02, "H3": 0.05, "C4": -0.13, "H5": 0.11, "H6": 0.08, "I7": 0.31}, "work_function_eV": {"the_layer_alone": 6.91, "with_it": 6.12}, "wavenumbers_cm-1": "81 86 94 228 287 338 396 499 604 805 973 1062 1086 1161 1210 1393 1483 2344 2826 2985 3075", "to_the_nearest_spectators_Å": ["H3–O(l) 2.37", "H2–C(l) 2.42", "H3–C(l) 2.60"], "structure_Å": "C1 0.00 0.00 1.79; H2 -0.58 -0.99 1.66; H3 -0.84 0.67 2.07; C4 0.71 -0.28 3.09; H5 1.08 0.62 3.58; H6 0.10 -0.88 3.77; I7 2.46 -1.50 2.73; Ru(s) 1.03 0.81 0.04; Ru(s) -0.26 -1.46 -0.10; Ru(s) 2.45 -1.50 -0.05; O(l) -2.95 1.62 2.59; C(l) -2.94 -1.49 1.83; C(l) -0.25 3.20 1.83"}, "notes": ["On the clean face it relaxed to C2H4* + I*."], "doubts": ["Some of these results are doubtful; see the notes after them."], "notes_on_the_results": {"doubts": ["In rev-vdW-DF2 4 of 5 starts of CH2CH2I* didn't stay as they were. The lowest of those became C2H4* + I*, 0.89 eV below the given state, which may be short-lived."]}, "run_times": ["a search for a fragment's layers with the learned potential PET-MAD (104 atoms): 2,716 s on 16 vCPUs (AMD EPYC).", "anneals by molecular dynamics, and relaxations with a learned potential, and not DFT (84 atoms): 67 s on one shared H100.", "relaxations with a learned potential, and not DFT, 2 runs (84 to 91 atoms): 2 to 7 s each on one shared H100.", "rev-vdW-DF2 relaxation of a slab in our DFT code, 9 runs (84 to 91 atoms): 60 to 840 s each on 16 vCPUs (AMD EPYC, Intel Xeon).", "rev-vdW-DF2 single point on a slab in our DFT code, with a search for lower electronic states, 3 runs (84 to 91 atoms): 22 to 361 s each on 16 vCPUs (AMD EPYC).", "a search for a fragment's poses with the learned potential PET-MAD (71 atoms): 662 s on 16 vCPUs (AMD EPYC).", "a search for a fragment's poses among spectators with the learned potential PET-MAD (91 atoms): 544 s on 16 vCPUs (AMD EPYC).", "r²SCAN+rVV10 single point on a slab in our DFT code, with a search for lower electronic states, 2 runs (84 to 91 atoms): 137 to 360 s each on 16 vCPUs (AMD EPYC, Intel Xeon).", "optB88-vdW single point on a slab in our DFT code, with a search for lower electronic states, 2 runs (84 to 91 atoms): 42 to 62 s each on 16 vCPUs (AMD EPYC).", "RPBE single point on a slab in our DFT code, with a search for lower electronic states, 2 runs (84 to 91 atoms): 32 to 36 s each on 16 vCPUs (AMD EPYC).", "rev-vdW-DF2 force constants of an adsorbate by finite differences in our DFT code, 2 runs (91 atoms): 368 to 531 s each on 16 vCPUs (Intel Xeon)."]}